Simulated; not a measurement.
{"formula": "NaPbBiS3", "space_group": "P2_1/m", "property": "effective masses", "method": {"name": "r²SCAN+rVV10 without spin–orbit coupling or phonons, as the bare bands' conductivity masses, averaged over each edge's carriers at 300 K", "program": "The DFT code and BoltzTraP2 26.3.1", "known_error": "Without spin–orbit coupling, masses in compounds of Tl, Pb, Bi, Po or At can be far off, and in our tests on two lead chalcogenides were about four times the measured ones or more."}, "notes": ["A carrier's mass is the harmonic mean over directions.", "The distance to the next band is the least at one k-point, among the states within 0.1 eV of the edge.", "Spin–orbit coupling on its heavy atoms can change the masses markedly.", "Coordinates of k are in the reciprocal axes of the conventional cell.", "The remaining notes are on the crystal's structure and ground state.", "The ground state's two gaps alone don't show whether spin–orbit coupling has inverted the bands.", "Without spin–orbit coupling, the gap in r²SCAN+rVV10 of a compound of Pb, Bi or Po can be far wider than the real one, as it is in PbTe and Bi₂Te₃.", "With spin–orbit coupling a gap in r²SCAN+rVV10 is usually too narrow, unless the bands are inverted, so it needn't be nearer the real one than the gap without."], "values": {"electron_mass_mₑ": 0.3, "electron_masses_by_direction_mₑ": {"along b": 0.2, "along a": 0.21, "along c": 8.0}, "electron_density_of_states_mass_mₑ": 0.54, "effective_density_of_conduction_states_at_300_K_per_cm3": 1e+19, "conduction_bottom_at": "Γ", "distance_to_the_next_conduction_band_eV": 0.22, "hole_mass_mₑ": 1.1, "hole_masses_by_direction_mₑ": {"at 11° from the normal to the bc plane": 0.58, "along b": 1.6, "at 11° from c": 2.2}, "hole_density_of_states_mass_mₑ": 1.5, "effective_density_of_valence_states_at_300_K_per_cm3": 4.5e+19, "valence_top_at": "zone-boundary point k = (0.5, 0, 0)", "distance_to_the_next_valence_band_eV": 0.42}, "structure": {"cell": {"a": 7.139, "b": 4.072, "c": 10.129, "beta": 90.4}, "sites": [["Na", "2e", 0.2504, 0.25, 0.501], ["Pb", "2e", 0.5795, 0.25, 0.1775], ["Bi", "2e", 0.9144, 0.25, 0.8217], ["S", "2e", 0.2316, 0.25, 0.0073], ["S", "2e", 0.5938, 0.25, 0.668], ["S", "2e", 0.9242, 0.25, 0.3303]], "relaxed_in": "r²SCAN+rVV10", "starting_structure": "a calculated one from the Alexandria database"}, "ground_state": {"method": "r²SCAN+rVV10", "program": "dft", "energy_above_hull_meV_per_atom": 12, "magnetic_order": "none"}, "run_times": {"this_property": ["r²SCAN+rVV10 single point with band energies, 6 runs (12 atoms, 36 k-points): from 5 s (bands at 52 k-points) to 23 s (bands at 320 k-points) on 16 vCPUs, summing to 86 s.", "BoltzTraP2, band interpolation and Boltzmann transport (12 atoms, 4 bands, 821 irreducible k-points): 33 s on 4 vCPUs (AMD EPYC).", "Together these used 25 vCPU-minutes."]}}